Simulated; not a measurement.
{"formula": "Li", "space_group": "Im-3m", "property": "sound speeds, the Debye temperature, and rough estimates of the thermal conductivity", "method": {"name": "Christoffel's equation for sound, starting from the crystal as relaxed in revPBE+D3", "program": "dft", "in_general": "The elastic constants, from strained cells in the ground state's own method, give the speeds and the Debye temperature. Cahill's model gives the conductivity of a glass, and Slack's formula a rough one for the crystal, with no scattering calculated and the anharmonicity guessed from Poisson's ratio. In our test on 51 measured crystals, with r²SCAN's elastic constants, Slack's was typically off by a factor of 2.6, either way. The ground state's own program gives the stresses. Our own scripts fit the elastic constants to them, and apply the published formulas."}, "caution": "Some of these results are doubtful; see the notes after them.", "values": {"longitudinal_sound_speed_of_a_polycrystal_in_km/s": null, "shear_sound_speed_of_a_polycrystal_in_km/s": null, "Debye_mean_of_the_sound_speeds_in_km/s": null, "highest_sound_speed_in_any_direction_in_km/s": null, "lowest_sound_speed_in_any_direction_in_km/s": null, "acoustic_impedance_of_a_polycrystal_in_MRayl": null, "Debye_temperature_from_the_elastic_constants_in_K": null, "least_lattice_thermal_conductivity_at_300_K_by_Cahill's_model_in_W/(m_K)": null, "lattice_thermal_conductivity_at_300_K_by_Slack's_formula_in_W/(m_K)": null}, "structure": {"cell": {"a": 3.263}, "sites": [["Li", "2a", 0, 0, 0]], "relaxed_in": "revPBE+D3", "starting_structure": "a measured one from the Crystallography Open Database"}, "notes_on_the_results": {"notes": ["Sound, from the elastic constants by the DFT code's revPBE+D3: there are no speeds to give.", "Elastic constants in GPa (atoms relaxed under strains of about 2%): C₁₁ = 16.2, C₁₂ = 15.8, C₄₄ = 11.8.", "Hill's mean would give a bulk modulus of 15.9 GPa and a shear modulus of 3.8 GPa. Those may be far off, and don't count as results, since a strain in the proportions ε₁ = ε₂ = −0.5, ε₃ = 1 costs too little to tell whether the crystal is mechanically stable."]}, "run_times": {"this_calculation": ["revPBE+D3 relaxation in a fixed cell for the elastic constants, 2 runs (1 atom, 29×29×29 k-mesh, 1 step): 4 s each on 4 vCPUs (AMD EPYC)."]}}